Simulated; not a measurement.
{"formula": "Na2Co2(C2O4)3·2H2O", "space_group": "P2_1/c", "property": "effective masses", "method": {"name": "r²SCAN+U+rVV10 without spin–orbit coupling or phonons, as the bare bands' conductivity masses, averaged over each edge's carriers at 300 K", "program": "The DFT code and BoltzTraP2 26.3.1"}, "notes": ["A carrier's mass is the harmonic mean over directions.", "The distance to the next band is the least at one k-point, among the states within 0.1 eV of the edge.", "The moments are held in their order, which a real crystal may have lost at 300 K. Another order, even of nearly the same energy, can halve or double a heavy mass.", "Values are capped at 50 mₑ. A heavier mass is only rough, and the interpolation's noise can make it far too light.", "These masses can depend strongly on the U, and with the same U two codes differed by a quarter in one of our tests. Real carriers in such a crystal may hop as small polarons, which are left out.", "The remaining notes are on the crystal's structure and ground state.", "In our tests on oxides, the gap in r²SCAN with a U missed measured ones by 0.5 eV on average, and was about as often too wide as too narrow.", "r²SCAN+U+rVV10 can choose the wrong magnetic order, or give one to a crystal that really has none."], "caution": "Some of these results are doubtful; see the notes after them.", "structure": {"cell": {"a": 5.868, "b": 15.486, "c": 6.81, "beta": 99.61}, "sites": [["Na", "4e", 0.0371, 0.1834, 0.1875], ["Co", "4e", 0.2365, 0.1001, 0.7865], ["H", "4e", 0.3334, 0.026, 0.1409], ["H", "4e", 0.4661, 0.117, 0.1513], ["C", "4e", 0.002, 0.5369, 0.0766], ["C", "4e", 0.2918, 0.6503, 0.7116], ["C", "4e", 0.44, 0.7334, 0.7461], ["O", "4e", 0.0771, 0.6607, 0.672], ["O", "4e", 0.1089, 0.1041, 0.4816], ["O", "4e", 0.1145, 0.5251, 0.248], ["O", "4e", 0.3238, 0.0857, 0.0919], ["O", "4e", 0.3484, 0.2246, 0.7639], ["O", "4e", 0.3437, 0.6983, 0.2826], ["O", "4e", 0.4015, 0.5801, 0.726]], "relaxed_in": "r²SCAN+U+rVV10 (U = 2.3 eV on Co)", "starting_structure": "a measured one from the Crystallography Open Database"}, "values": {"electron_mass_mₑ": 19, "electron_masses_by_direction_mₑ": {"at 7° from c": 17, "along b": 20, "at 7° from the normal to the bc plane": 21}, "electron_density_of_states_mass_mₑ": 9.6, "effective_density_of_conduction_states_at_300_K_per_cm3": 7.4e+20, "distance_to_the_next_conduction_band_of_its_spin_eV": 0.0, "hole_mass_mₑ": 30, "hole_masses_by_direction_mₑ": {"at 10° from a": 17, "at 10° from the normal to the ab plane": 41, "along b": "over 50"}, "hole_density_of_states_mass_mₑ": 13, "effective_density_of_valence_states_at_300_K_per_cm3": 1.2e+21, "distance_to_the_next_valence_band_of_its_spin_eV": 0.0}, "ground_state": {"method": "r²SCAN+U+rVV10", "program": "dft", "energy_above_hull_meV_per_atom": 76, "magnetic_order": "antiferromagnetic"}, "notes_on_the_results": {"notes": ["Holes: 17.2 mₑ at 10° from a, 41.4 at 10° from the normal to the ab plane and 56 along b, with a harmonic mean of 30.0. Their density-of-states mass, with all bands and valleys, is 13.4 mₑ. At the edge's own wavevector, the next band of its spin lies 0.02 eV lower. Among the states within 0.1 eV of the edge, that vertical distance falls to zero.", "The magnetic cell is twice as large as the crystal's primitive cell. That folds the bands, so the next band can be the same one, brought from another wavevector."], "on_the_method": {"known_error": "We have no test on magnets or on bands as narrow as its electrons' and holes', whose masses depend strongly on the functional and the U, and whose real carriers often hop as small polarons."}}, "run_times": {"this_property": ["r²SCAN+U+rVV10 single point with band energies, 7 runs (112 atoms, 40 k-points, spin-polarised): from 2.5 min (bands at 1 k-point) to 18 min (bands at 160 k-points) on 16 vCPUs (AMD EPYC), summing to 82 min.", "BoltzTraP2, band interpolation and Boltzmann transport (112 atoms, 54 bands, 81 irreducible k-points): 7 s on 4 vCPUs (Intel Xeon).", "Together these used 22 vCPU-hours."]}}